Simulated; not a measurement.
{"formula": "CsCu2I3", "space_group": "Cmcm", "property": "the gap in a hybrid that is tuned to an exact condition in this crystal", "method": {"name": "an optimally tuned hybrid, starting from the crystal as relaxed in r²SCAN+rVV10", "program": "Our DFT code; Quantum ESPRESSO 7.5 and the patched development version 8.0dev_s227 for the tuning; Wannier90 4.0.3", "run_in": "an optimally tuned hybrid with spin–orbit coupling", "in_general": "It is a PBE-based variant of Wing et al.'s hybrid (arXiv:2012.03278). Exact exchange has a share 1/ε∞ at long range. At short range it is tuned until removing an electron from a valence Wannier function costs its level's depth. Elements beyond Ni bring spin–orbit coupling. On 16 simple solids' measured cells, ours missed measured gaps by 0.13 eV on average, 0.4 at worst, allowing for omitted zero-point motion. Quantum ESPRESSO gives the energies, Wannier90 the function, pydefect the images' term and our DFT code the bands. Our own scripts find the share and the function's level and spread, and take spin–orbit coupling and off-mesh edges from a simpler hybrid.", "caveats": ["With r²SCAN's permittivity in place of a hybrid's, this version's gaps lay 0.1 eV under the published method's on average in 16 solids, and 0.3 eV under at most."]}, "notes": ["The crystal as relaxed in r²SCAN+rVV10 was calculated, with no atom moved, in a hybrid based on PBE whose share of exact exchange changes smoothly with the distance between electrons, from one value to another, and is half-way at 1.3 Å. That distance, set by a range parameter of 0.2 per bohr, is held fixed. Quantum ESPRESSO and Wannier90 tuned the share, and our DFT code gave the bands."], "values": {"band_gap_by_the_optimally_tuned_hybrid_in_eV": 4.47, "excess_of_the_least_direct_gap_over_the_band_gap_by_the_optimally_tuned_hybrid_in_eV": 0, "tuned_share_of_exact_exchange_at_short_range_in_%": 44.8, "spread_of_the_Wannier_function_that_it's_tuned_on_in_Å²": 2.56}, "structure": {"cell": {"a": 10.077, "b": 13.066, "c": 6.178}, "sites": [["Cs", "4c", 0, 0.1625, 0.25], ["Cu", "8e", 0.3709, 0, 0], ["I", "4c", 0, 0.63, 0.25], ["I", "8g", 0.2219, 0.8846, 0.25]], "relaxed_in": "r²SCAN+rVV10", "starting_structure": "a measured one from the Crystallography Open Database"}, "notes_on_the_results": {"notes": ["At long range the share is 23.8%, the inverse of the electronic permittivity, which by perturbation theory in r²SCAN is 4.20, the mean of the principal values 4.08, 4.12 and 4.40.", "The share at short range was tuned on a Wannier function of the topmost isolated valence bands (19 per formula unit). Of the functions nearest to I, which make up 72% of the levels near the valence top, it had the highest mean level in a first trial. Its centre is at I, and its spread is 2.56 Å².", "In exact theory, taking an electron out of the highest filled level costs just that level's depth. A solid's bands are too spread out to show whether a hybrid obeys this, so it is asked of the function. In a cell of 24 atoms, with 0.53 eV added for the hole's periodic images, taking the electron out cost 0.25 eV more than the depth at a share of 30%, and 0.03 eV more than the depth at a share of 43%. A straight line through those gives the tuned share, 44.8%. An error of a tenth in the images' term would move that by 3.1 points.", "Band gap in the tuned hybrid, with spin–orbit coupling: 4.47 eV, direct, at Γ. Without the coupling the band gap is 4.63 eV. The change that the coupling makes was found on a coarser k-mesh."]}, "run_times": {"this_calculation": ["Our DFT code, r²SCAN DFPT permittivity and Born charges with their ground state (12 atoms, 48 k-points, further k-points of its own for the field's response): 24 s on 16 vCPUs (AMD EPYC).", "pydefect, image-charge correction: 2 s on 4 vCPUs (Intel Xeon).", "Our DFT code, PBE-based global hybrid single point with band energies, 2 runs (12 atoms): 37 s (12 k-points, bands at 1 k-point) and 99 s (36 k-points, bands at 2 k-points) on 16 vCPUs (AMD EPYC).", "Our DFT code, range-separated hybrid single point, 2 runs (12 atoms): 31 s (12 k-points) and 2.1 min (36 k-points) on 16 vCPUs (AMD EPYC).", "Our DFT code, r²SCAN+SOC single point with band energies (12 atoms, 16 k-points, with a search for the band edges over many further k-points): 15 s on 16 vCPUs (AMD EPYC).", "Our DFT code, PBE-based global hybrid+SOC single point (12 atoms, 12 k-points): 3.9 min on 16 vCPUs (AMD EPYC)."]}}